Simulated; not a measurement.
{"formula": "Ni7Sn2GeAs2", "space_group": "I4/mmm", "property": "Bader charges", "method": {"name": "r²SCAN, with Bader's analysis of the density", "program": "our DFT code", "known_error": "In our tests on over 100 crystals, our DFT code's and VASP's mean charges of an element differed by 0.01 e in the median, and by about 0.3 e at most, in perchlorates, where our DFT code's match a calculation with all the electrons."}, "notes": ["Sites are numbered by element in the order of the structure's list, and are given only where an element's atoms differ by 0.05 e or more.", "A Bader charge is not an oxidation state: in a salt it's usually smaller, and in an alloy it also counts how the atoms share the space.", "Our own script averages the atoms' charges, and gives any maximum of the density on a bond between two like atoms of a non-metal or metalloid to those atoms.", "Electrons between the atoms, as in an electride, count as an atom's unless the density has a maximum there.", "The values leave out spin–orbit coupling."], "structure": {"cell": {"a": 3.547, "c": 28.792}, "sites": [["Ni", "2a", 0, 0, 0], ["Ni", "4e", 0, 0, 0.1922], ["Ni", "8g", 0, 0.5, 0.0615], ["Sn", "4e", 0, 0, 0.2873], ["Ge", "2b", 0, 0, 0.5], ["As", "4e", 0, 0, 0.1127]], "relaxed_in": "r²SCAN", "starting_structure": "a calculated one from the Alexandria database"}, "values": {"mean_charges_e": {"Ni": -0.11, "Sn": 0.41, "Ge": 0.19, "As": -0.12}, "charges_of_unlike_sites_e": {"Ni1": -0.09, "Ni2": -0.34, "Ni3": 0.0}, "mean_basin_volumes_Å3": {"Ni": 12.3, "Sn": 20.9, "Ge": 12.6, "As": 20.3}}, "ground_state": {"method": "r²SCAN", "program": "our DFT code", "energy_above_hull_meV_per_atom": 70, "magnetic_order": "none"}, "run_times": {"this_property": ["Our DFT code, r²SCAN single point with Bader charges (12 atoms, 484 k-points): 53 s on 4 vCPUs (Intel Xeon)."]}}